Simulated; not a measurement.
{"material": "amorphous Ta₈₇Te₁₃ oxide", "nominal_atomic_percent": {"O": 70.89, "Ta": 25.33, "Te": 3.78}, "how_its_cells_were_made": "The learned potential PET-MAD-S 1.6 cooled 6 melts of about 102 atoms (starting temperature 4000 to 4500 K) at 88 to 99 K/ps, with its pressure corrected to DFT's, to 45% of their starting temperature, and then to 300 K in a few ps. VASP, in r²SCAN+rVV10 without spin, then relaxed each glass's atoms and volume at 0 K. Springs kept the hot anions from pairing. So fast a quench leaves more disorder than a real glass has, and the composition may really crystallise or unmix.", "cell": "Number 4 of 6. One cell's values scatter about the glass's.", "atoms_in_the_cell": {"O": 73, "Ta": 26, "Te": 4}, "structure": {"method": "A learned potential's quench, last relaxed in r²SCAN+rVV10 by our DFT code.", "cubic_cell_side_angstrom": 11.392, "positions_angstrom": {"O": [[1.02, 10.01, 6.47], [7.72, 6.21, 5.97], [7.92, 2.31, 3.32], [1.15, 5.18, 5.38], [5.25, 9.71, 9.81], [10.78, 7.12, 4.63], [9.6, 9.82, 7.02], [6.81, 10.6, 8.03], [5.96, 0.54, 2.65], [4.58, 8.27, 6.94], [8.32, 11.16, 3.19], [10.9, 1.68, 5.8], [10.36, 5.53, 6.82], [3.78, 3.62, 3.44], [4.91, 8.23, 0.7], [1.37, 8.03, 2.87], [7.08, 5.54, 1.09], [7.21, 1.25, 9.75], [4.28, 3.52, 8.11], [1.46, 3.6, 7.68], [0.25, 5.65, 9.14], [2.14, 8.77, 8.86], [6.19, 10.15, 4.83], [3.53, 0.62, 3.72], [10.53, 9.18, 2.01], [10.56, 1.48, 3.02], [6.89, 2.93, 7.26], [1.11, 7.33, 6.67], [2.63, 4.56, 10.22], [8.88, 7.44, 8.49], [9.02, 4.13, 1.66], [3.42, 10.71, 1.3], [9.65, 11.26, 1.08], [2.64, 8.35, 5.08], [5.22, 4.85, 10.59], [10.51, 10.77, 4.81], [4.67, 5.85, 1.86], [5.77, 2.89, 1.54], [4.76, 0.86, 11.16], [1.14, 10.9, 2.88], [8.47, 7.9, 1.01], [4.45, 0.94, 8.43], [7.3, 10.3, 0.68], [1.39, 6.46, 0.11], [9.41, 5.89, 10.84], [2.75, 6.05, 3.75], [3.66, 10.47, 6.66], [4.09, 7.04, 10.06], [6.45, 4.78, 3.61], [2.77, 5.9, 7.85], [0.95, 0.06, 11.32], [9.6, 0.89, 7.87], [2.93, 10.61, 10.15], [10.98, 8.86, 11.0], [6.93, 7.03, 10.32], [9.63, 4.07, 4.67], [2.45, 1.94, 9.86], [5.82, 0.71, 6.22], [2.95, 2.01, 1.43], [5.21, 6.99, 4.64], [6.95, 8.49, 6.82], [9.04, 3.39, 9.17], [5.63, 2.28, 4.45], [2.05, 8.78, 0.24], [3.47, 2.12, 6.21], [5.0, 4.68, 5.69], [8.7, 6.26, 3.35], [11.37, 10.6, 8.75], [1.24, 0.91, 7.46], [8.73, 9.75, 9.89], [8.31, 1.23, 5.5], [5.6, 5.93, 7.99], [10.89, 6.39, 1.69]], "Ta": [[9.13, 9.49, 0.35], [11.0, 11.35, 6.82], [5.53, 10.09, 6.59], [9.43, 5.9, 5.19], [2.56, 2.09, 7.9], [5.19, 2.9, 6.33], [3.82, 8.79, 10.69], [4.49, 5.45, 3.69], [5.54, 6.38, 0.21], [8.22, 2.06, 8.36], [10.63, 10.92, 2.99], [0.9, 5.42, 7.25], [2.47, 8.94, 6.92], [7.21, 3.82, 2.29], [5.92, 6.83, 6.37], [2.73, 0.83, 11.34], [8.31, 9.23, 8.12], [4.38, 2.07, 2.69], [0.57, 7.89, 1.22], [9.67, 2.2, 4.51], [5.58, 0.22, 9.64], [4.05, 5.19, 9.0], [6.77, 0.65, 4.52], [1.34, 7.0, 4.66], [9.04, 6.07, 1.52], [0.99, 9.95, 10.08]], "Te": [[8.2, 5.91, 9.43], [0.86, 4.86, 10.71], [7.68, 0.55, 1.53], [2.96, 10.33, 3.06]]}}, "density": {"method": "The volume that VASP's r²SCAN+rVV10 gave after the learned potential's quench.", "known_error": "It was 4% from the measured density (root mean square) in 45 oxide glasses and dense films.", "g_per_cm3": 7.17}, "thermal_conductivity": {"method": "Calculated by the harmonic theory of Allen and Feldman, in r²SCAN+rVV10 without spin, by our plane-wave PAW DFT code. That relaxed the cell's atoms again at its volume, to 0.003 eV/Å, and found its force constants by perturbation theory, at 500 eV and Γ. They were interpolated to 4×4×4 wavevectors, with the long-ranged forces of the Born charges. A mode's diffusivity sums its couplings to the others by the heat flux, and we gave that sum's delta function a Gaussian's standard deviation of 1.1 meV, which is four spacings of the lower half of the modes. The modes have Bose–Einstein statistics, and the structure is frozen at every temperature. Anharmonicity, the long free paths of sound waves, any electrons' heat and a film's interfaces are left out.", "known_error": "It usually reads low, and it failed its check on films. For about 55 bulk oxide glasses at room temperature, it gave a median 0.8 of the measured value, and 0.65 to 1.1 for eight in ten. About a quarter of those were measured as diffusivities, which we multiplied by our own heat capacities. For 19 oxide and nitride films the median was 0.8 too, but that range was 0.5 to 1.6, and it predicted the changes between one laboratory's films no better than assuming none. In–Zn and In–Ga–Zn oxides read 0.45 to 0.75, and no oxide of Hf or Zr could be checked. Other temperatures are nearly unchecked, and the cold values can be much lower still, as Si₃N₄'s was at 100 K.", "cautions": ["Some of these results are doubtful; see the notes after them."], "at_300_k_w_per_m_k": 0.6, "along_x_y_and_z_at_300_k_w_per_m_k": [0.604, 0.589, 0.608], "by_temperature_w_per_m_k": {"100 K": 0.32, "150 K": 0.424, "200 K": 0.501, "250 K": 0.558, "300 K": 0.6, "400 K": 0.656, "500 K": 0.688, "600 K": 0.708}, "notes_on_the_results": {"cautions": ["In this cell, some interpolated modes away from Γ are imaginary, and are left out."]}}, "dielectric_response": {"method": "Perturbation theory in r²SCAN+rVV10 by our DFT code, on a shifted 2×2×2 mesh, with the ions' part from the harmonic modes at Γ. One soft mode can dominate that part in a cell.", "known_error": "These weren't themselves checked against measurements. In 356 oxide cells both constants were a median 2% above those of a method in VASP, whose static constant erred by about 25% against measured oxides. That one was 1.6 to 1.8 times too high for five of nine films with much La or Zr, and only 0.4 to 0.6 of the four highest measured constants, those of Nb₂O₅, SrTa₂O₆, LaLuO₃ and a bismuth borate.", "electronic_dielectric_constant": 4.22, "static_dielectric_constant": 18.5, "mean_born_charges_e": {"O": -2.41, "Ta": 6.17, "Te": 3.92}}, "run_times": ["r²SCAN+rVV10 relaxation, perturbation theory with a field and Allen–Feldman sums in our DFT code (103 atoms): 727 s on 16 vCPUs (AMD EPYC)."]}